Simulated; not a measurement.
{"formula": "MgZn4S5", "space_group": "P3m1", "property": "point defect", "of": {"defect": "Li on Zn's site", "site": ["Zn", "1a", 0, 0, 0.7991]}, "method": {"name": "r²SCAN supercell at one k-point, searched from several starting structures in PBEsol, corrected for its size, and set against HSE06's band edges", "program": "VASP 6.6.1, with our DFT code for the band edges and the permittivity, and pydefect 0.10.1 for the correction", "known_error": "Twenty-four acceptors' levels were 0.26 eV from measured ones on average, and mostly too deep, and localised holes were up to 0.8 eV too deep; formation energies were 0.5 eV off for Schottky and Frenkel pairs, nearly all in halides, and a like calculation of neutral oxygen vacancies was 0.8 eV off."}, "notes": ["The remaining notes are on the crystal's structure and ground state.", "The gap in r²SCAN is typically 20 to 30% too narrow, by our tests."], "caution": "Some of these results are doubtful; see the notes after them.", "structure": {"cell": {"a": 3.844, "c": 31.549}, "sites": [["Mg", "1a", 0, 0, 0], ["Mg", "1a", 0, 0, 0.2048], ["Zn", "1a", 0, 0, 0.4055], ["Zn", "1a", 0, 0, 0.6023], ["Zn", "1a", 0, 0, 0.7991], ["Zn", "1b", "1/3", "2/3", 0.1022], ["Zn", "1b", "1/3", "2/3", 0.3071], ["Zn", "1b", "1/3", "2/3", 0.5039], ["Zn", "1b", "1/3", "2/3", 0.7007], ["Zn", "1b", "1/3", "2/3", 0.8974], ["S", "1a", 0, 0, 0.1269], ["S", "1a", 0, 0, 0.3313], ["S", "1a", 0, 0, 0.5281], ["S", "1a", 0, 0, 0.725], ["S", "1a", 0, 0, 0.9221], ["S", "1b", "1/3", "2/3", 0.0283], ["S", "1b", "1/3", "2/3", 0.2331], ["S", "1b", "1/3", "2/3", 0.4297], ["S", "1b", "1/3", "2/3", 0.6266], ["S", "1b", "1/3", "2/3", 0.8233]], "relaxed_in": "r²SCAN", "starting_structure": "a calculated one from the Alexandria database"}, "values": {"host_band_gap_eV": 3.45, "stable_charges": [0, -1], "further_charges_may_be_stable": true, "transition_levels": [{"charges": "0/-1", "above_valence_band_eV": 0.4, "below_conduction_band_eV": 3.05}], "formation_energy_with_fermi_level_at_valence_band_top_eV": {"+1": 1.38, "0": 1.14, "-1": 1.54}, "formation_energy_with_fermi_level_in_mid_gap_eV": -0.18, "growth_for_these_energies": {"favours_the_defect": "most", "chemical_potentials_from_elements_at_0_K_eV": {"Li": -2.27, "Zn": -1.96}, "in_equilibrium_with": ["the phases into which the crystal would decompose, in its place", "elemental S", "solid ZnS from the Materials Project", "solid Li₂S from the Materials Project"]}, "unpaired_electrons": {"0": 1, "-1": 0}}, "ground_state": {"method": "r²SCAN", "program": "our DFT code", "energy_above_hull_meV_per_atom": 18, "magnetic_order": "none"}, "notes_on_the_results": {"notes": ["Charges from +1 to −1 were calculated, in a supercell of 180 atoms whose images lie 11.5 Å apart. There, at one mean-value k-point, away from Γ, VASP relaxed eleven defect structures with PBEsol, and then, with r²SCAN, the best at each charge that the defect held. A relaxation stops, often at its first step in the second functional, once it is predicted to gain under 4 meV more in the first or 8 meV in the second, and that gain is counted. One that runs out of steps may have up to 50 meV left. The size correction (after Kumagai and Oba) uses a static permittivity of 8.0 to 8.2 by axis. Of three sites it is on the one that is lowest at a charge of −1, by 0.01 and 0.01 eV in PBEsol. Its other charges were started only there, and on another site its levels may differ. Of the eight sites that Zn has, only three were calculated.", "Aligned by the mean electrostatic potential, HSE06's valence-band top lies 0.46 eV below r²SCAN's, and its conduction-band bottom 0.18 eV above r²SCAN's, whose gap is 2.81 eV with the supercell's settings. Unless it is said below, a deep level stays put while those edges move, so its depth changes by that edge's shift.", "At the level (0/−1) the hole is localised on a pair of S that were 3.81 Å apart, though it is at the point of spreading. Its energy is taken from the orbital that it empties, in the distorted cell with that orbital filled, since r²SCAN would spread it out, and moves with the valence-band top from r²SCAN to HSE06. In our tests holes that spread this far over their neighbours came out 0.2 to 0.3 eV too deep in a cell of the usual size. It isn't known whether the defect can turn positive, since no starting structure put a second hole into the first one's distortion.", "At a charge of −1, it has 4 S at 2.38 Å, where Zn had 4 S at 2.35 Å. At a charge of 0 the defect has the localised hole. It is shared by two S, which close from 3.81 to 3.65 Å and hold 31% and 14% of its orbital.", "At a charge of +1 it or the atoms near it can rearrange, but the best such structure that was found misses being stable by 0.24 eV where it comes nearest: it has 4 S at 2.27 to 2.46 Å, where Zn had 4 S at 2.35 Å, and lies 0.6 Å off the site, and 2 S atoms have moved 0.9 Å off their sites, and two S have formed a bond of 2.13 Å.", "These energies put the crystal 18 meV per atom above its competing phases of other formulas, which is within the functional's error, so it is taken as level with them, which narrows the chemical potentials' range or fixes them.", "The following capture's numbers are only for information, and aren't settled, since the carrier is loosely trapped, and in GaN such a one's emission came out 0.8 eV too low. At a charge of 0 the defect can capture an electron from the conduction-band bottom, which frees 3.05 eV. The atoms then move, by 2.6 amu^½ Å in mass-weighted distance, and give 0.42 eV to phonons, so the emission peaks at 2.63 eV. Of that relaxation, 0.05 eV is the correction for the cell's size, mostly for the ions' polarisation beyond it. The motion and its forces are only those within the cell. By the forces that set off that motion, the phonons' mean energy is 35 meV, and so the Huang–Rhys factor is 12. That makes the band 0.28 eV wide at half its height in the cold, and 0.37 eV at 300 K. The two states' parabolas cross 4.1 eV up, which is the classical barrier to capture without light. Any error in HSE06's gap passes into these energies.", "With the Fermi level less than 1.91 eV below the conduction-band bottom its energy is below zero, so it would form until it had pushed the Fermi level back.", "Only the nearest neighbours are listed, so longer bonds may be left out. HSE06 often makes so wide a gap too narrow, by a few tenths of an eV or, in the widest, by over 2 eV, so levels may lie further from one edge or both than is given, and one just inside the true gap may be missed. The edges' error also passes into the formation energies of charged states, and of those with a shallow or localised carrier."]}, "run_times": {"this_property": ["Our DFT code, r²SCAN single point (20 atoms, 36 k-points): 17 s on 4 vCPUs (AMD EPYC).", "Our DFT code, HSE06 single point (20 atoms, 36 k-points): 94 s on 16 vCPUs (AMD EPYC).", "Our DFT code, r²SCAN single point with band energies (20 atoms, 64 k-points, bands at 4 k-points): 37 s on 4 vCPUs (AMD EPYC).", "Our DFT code, r²SCAN DFPT Γ-point phonons, permittivity and Born charges with their ground state (20 atoms, 49 k-points, further k-points of its own for the field's response): 2.1 min on 16 vCPUs (AMD EPYC).", "pydefect, finite-size charge corrections, 16 runs: 3 to 6 s each on 4 vCPUs (AMD EPYC), summing to 68 s.", "Its runs, timed or not, include those on the perfect crystal, and any on an element, but not those behind its hull of competing phases."]}}